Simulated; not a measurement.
{"formula": "Mn3Cr3O8", "space_group": "C2/m", "property": "electric field gradients and quadrupole couplings", "method": {"name": "r²SCAN+U (U = 1.7 eV on Mn and 1 eV on Cr)", "program": "dft", "known_error": "In our tests on 74 crystals, none a known magnet or with a U, 83 quadrupole couplings lay typically 10% from the measured ones, but small ones can be far off, and in four salts with nearly degenerate d orbitals Fe's Mössbauer splittings were mostly 1.6 to 3 times too large."}, "notes": ["The gradients are for atoms at rest. Vzz is the tensor's principal value of largest size. A coupling is the size of eQVzz/h, for the isotope's tabulated quadrupole moment Q (Stone, IAEA, INDC(NDS)-0833, 2021). A site's number counts its element's sites in the structure's order.", "The gradients are those of the magnetic state, whose order, uneven filling of the orbitals or slight distortion can give a site a gradient or an asymmetry that the structure's symmetry forbids. Where it makes a site's atoms differ, the largest is given. An NQR line leaves out the hyperfine field of that order, which would split it.", "The remaining notes are on the crystal's structure and ground state.", "In our tests on oxides, the gap in r²SCAN with a U missed measured ones by 0.5 eV on average, and was about as often too wide as too narrow.", "r²SCAN+U can choose the wrong magnetic order, or give one to a crystal that really has none.", "With a U, an order of the d orbitals can distort a crystal far more than it really does."], "caution": "Some of these results are doubtful; see the notes after them.", "structure": {"cell": {"a": 10.342, "b": 5.977, "c": 5.905, "beta": 123.6}, "sites": [["Mn", "2a", 0, 0, 0], ["Mn", "4i", 0.3796, 0, 0.1235], ["Cr", "2c", 0, 0, 0.5], ["Cr", "4f", 0.25, 0.25, 0.5], ["O", "4i", 0.2326, 0, 0.7088], ["O", "4i", 0.2538, 0, 0.2843], ["O", "8j", 0.0177, 0.2195, 0.2602]], "relaxed_in": "r²SCAN+U (U = 1.7 eV on Mn and 1 eV on Cr)", "starting_structure": "a calculated one from the Materials Project"}, "values": {"sites": {"Mn1": {"Vzz_1e21_V_per_m2": -5.13, "asymmetry": 0.43, "Vzz_axis": "at 76° to its shortest bond (to O)", "isotope": "55Mn", "quadrupole_coupling_size_MHz": 40.9, "highest_NQR_line_MHz": 11.9}, "Mn2": {"Vzz_1e21_V_per_m2": -1.44, "asymmetry": 0.85, "Vzz_axis": "at 13° to its shortest bond (to O)", "isotope": "55Mn", "quadrupole_coupling_size_MHz": 11.5, "highest_NQR_line_MHz": 3.12}, "Cr1": {"Vzz_1e21_V_per_m2": -1.1, "asymmetry": 0.94, "isotope": "53Cr", "quadrupole_coupling_size_MHz": 3.98, "highest_NQR_line_MHz": 2.26}, "Cr2": {"Vzz_1e21_V_per_m2": -2.82, "asymmetry": 0.35, "isotope": "53Cr", "quadrupole_coupling_size_MHz": 10.2, "highest_NQR_line_MHz": 5.21}, "O1": {"Vzz_1e21_V_per_m2": 0.72, "asymmetry": 0.51, "isotope": "17O", "quadrupole_coupling_size_MHz": 0.445, "highest_NQR_line_MHz": 0.128}, "O2": {"Vzz_1e21_V_per_m2": -2.28, "asymmetry": 0.04, "isotope": "17O", "quadrupole_coupling_size_MHz": 1.41, "highest_NQR_line_MHz": 0.423}, "O3": {"Vzz_1e21_V_per_m2": 1.17, "asymmetry": 0.27, "isotope": "17O", "quadrupole_coupling_size_MHz": 0.722, "highest_NQR_line_MHz": 0.214}}}, "ground_state": {"method": "r²SCAN+U", "program": "dft", "energy_above_hull_meV_per_atom": 10, "magnetic_order": "ferrimagnetic"}, "notes_on_the_results": {"notes": ["By Löwdin's projections, Mn1's d orbitals hold 5.05 electrons, and dxy + dx²−y² − (dxz + dyz)/2 − dz² is −0.39, with z along the axis of Vzz; Mn2's d orbitals hold 5.24 electrons, and dxy + dx²−y² − (dxz + dyz)/2 − dz² is −0.02, with z along the axis of Vzz. These counts move charge from anions to cations, so they compare only between sites with like neighbours, and to about 0.03 electron. A positive imbalance makes Vzz more positive, but uneven p orbitals, which aren't counted, often outweigh it.", "Where the asymmetry is near 1, Vzz's sign and axis say little.", "The remaining notes are on the crystal's structure and ground state.", "The crystal's relaxation began in space group R-3m with 14 atoms in the primitive cell, and didn't keep that symmetry.", "Against the structure on which the magnetic orders were first compared, the lowest one's relaxation strains the crystal by up to 2.2% and shifts atoms by up to 0.12 Å.", "The electrons with a U may settle in several states, and this is the lowest that a search found in this cell."]}, "run_times": {"this_property": ["r²SCAN+U single point with electric field gradients (14 atoms, 294 k-points, spin-polarised): 33 s on 16 vCPUs (AMD EPYC).", "r²SCAN+U single point (14 atoms, 294 k-points, spin-polarised): 36 s on 16 vCPUs (AMD EPYC).", "Together these used 18 vCPU-minutes."]}}